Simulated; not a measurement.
{"reaction": "SiCl(OH)3 → SiCl(OH)2 + OH", "what": "Loss of OH from chlorotrihydroxysilane as a radical, in the gas", "ligands": {"OH": "hydroxo"}, "about": "Each species is calculated as one uncharged molecule in vacuum, in its lowest form found, whatever its form in a real solid, liquid or vapour. Molecules are chosen to fill series, and some have never been made.", "series": ["Loss of OH from MCl(OH)3 as a radical, in the gas", "Loss of X from SiClX3 as a radical, in the gas", "Loss of OH from Si(OH)3Z as a radical, in the gas", "Loss of OH from Si(OH)ₙCl₄₋ₙ as a radical, in the gas"], "method": {"program": "The DFT code, in Gaussian basis sets, with all electrons and scalar relativity (X2C).", "structures": "Shapes, conformers and spins were searched with the learned potential OrbMol-v2. The lowest few of each spin were then relaxed in PBE0-D3(BJ), which also gave the harmonic vibrations. That used x2c-TZVPPall on C and H, and the energies' basis on other atoms.", "energies": "Single points on those structures, each with a search for lower electronic states, in x2c-TZVPPall (quadruple zeta from K on) with added diffuse functions, and with no counterpoise correction. Open shells are unrestricted, and so is a singlet where that lowers it. Each species has the spin that is lowest in ωB97M-V, which is the main method. ωB97M(2) is a double hybrid.", "CCSD(T)": "On restricted Hartree–Fock orbitals, in x2c-TZVPPall, plus MP2's change on going to x2c-QZVPPall with added diffuse functions. Hf to Hg instead have cc-pwCVTZ-PP and cc-pwCVQZ-PP, with core potentials. The valence is correlated, with any shells just under it, and the rest is frozen. It isn't extrapolated to a complete basis.", "thermal_terms": "An ideal gas at 1 bar, of rigid rotors with PBE0-D3(BJ)'s unscaled harmonic vibrations. The entropy of modes under about 100 cm⁻¹ is damped by Grimme's formula. Only one conformer counts, so entropies and free energies of floppy molecules are rough. All the methods share these terms, and the spin–orbit shift.", "charges_and_bond_orders": "Intrinsic charges and spin populations come from the DFT code's own form of intrinsic atomic orbitals, and bond orders are Wiberg–Mayer indices in similar orbitals.", "spin_orbit_coupling": "Only degenerate radicals' first-order lowering is counted, from their PBE0 orbitals, or for a free atom from the DFT code's built-in PBE atom."}, "check_against_measurements": "This reaction counts as unchecked, as the check had too few cases like it. On 36 measured main-group bond enthalpies (nearly all to H, halogens or alkyls, and none of them to Ga or In), ωB97M-V is off by a mean of 10 kJ/mol (3.1%), and passes the marks that were set beforehand.", "check_of_the_search": "Of 139 random reactions that were searched again, with 2.5 times the effort and other random starts, 0 of 263 species and 2 of 32 saddles came out over 4 kJ/mol lower. The largest fall in a barrier was 41 kJ/mol (13%). The reaction enthalpies moved by a mean of 0.1 kJ/mol (0.04%). That leaves out 1 whose repeat hadn't ended.", "products_less_reactants": {"enthalpy_at_298_K_kJ_per_mol": {"ωB97M-V": 565.9, "PBE0-D3(BJ)": 538.6, "r²SCAN-D4": 537.0, "ωB97M(2)": 565.3, "CCSD(T)": 565.6}, "agreement": "The 5 values agree on its sign. They span 29 kJ/mol, or 5% of ωB97M-V's.", "its_parts_kJ_per_mol": {"ωB97M-V electronic energy": 578.9, "spin–orbit shift": -0.8, "PBE0-D3(BJ) zero-point energy": -17.8, "heating to 298 K": 5.5}, "PBE0-D3(BJ)_entropy_at_298_K_J_per_mol_K": 166, "ωB97M-V_Gibbs_energy_at_1_bar_kJ_per_mol": {"298 K": 516, "500 K": 483, "700 K": 450}, "D3(BJ)_dispersion's_part_of_PBE0's_value_kJ_per_mol": 3.8}, "the_broken_bond_in_PBE0-D3(BJ)": {"ligand": "OH", "distances_Å": {"Si–O": 1.62}, "bond_order": 0.8, "relaxed_force_constant_N_per_m": 518, "ligand's_intrinsic_charge_e": -0.44, "ligand's_Bader_charge_e": -0.81, "electronic_energy_to_part_the_unrelaxed_fragments_kJ_per_mol": 556, "their_relaxation_afterwards_kJ_per_mol": {"the rest": -5, "the ligand": -1}}, "ceilings_on_the_rate": {"method": "A rough ceiling, as no path was searched: the equilibrium constant, times the rate at which the two products would rejoin if every collision of hard spheres 5 Å across did so, and at most kT/h. A barrier to rejoining, a change of spin or the need to line up makes the real rate lower, perhaps by powers of ten. It's the forward rate alone, in the high-pressure limit, so a small molecule at a reactor's pressure can be far slower, and a surface far faster. The rates aren't checked against measurements, and an error of 10 kJ/mol changes one 8-fold at 300 °C. The methods share their entropies, whose error can be tenfold too, and isn't in the spread.", "200 °C": {"log10_of_the_rate_per_s": {"ωB97M-V": -43.8, "PBE0-D3(BJ)": -40.8, "r²SCAN-D4": -40.6, "ωB97M(2)": -43.8, "CCSD(T)": -43.8}, "spread_across_methods_in_powers_of_ten": 3.2, "in_ωB97M-V": {"set_by": "the products' parting", "ΔH_kJ_per_mol": 566, "log10_of_the_prefactor_of_exp(−ΔH/RT)_per_s": 18.7}}, "300 °C": {"log10_of_the_rate_per_s": {"ωB97M-V": -33.0, "PBE0-D3(BJ)": -30.5, "r²SCAN-D4": -30.3, "ωB97M(2)": -32.9, "CCSD(T)": -32.9}, "spread_across_methods_in_powers_of_ten": 2.6, "in_ωB97M-V": {"set_by": "the products' parting", "ΔH_kJ_per_mol": 566, "log10_of_the_prefactor_of_exp(−ΔH/RT)_per_s": 18.6}}, "400 °C": {"log10_of_the_rate_per_s": {"ωB97M-V": -25.4, "PBE0-D3(BJ)": -23.2, "r²SCAN-D4": -23.1, "ωB97M(2)": -25.3, "CCSD(T)": -25.3}, "spread_across_methods_in_powers_of_ten": 2.2, "in_ωB97M-V": {"set_by": "the products' parting", "ΔH_kJ_per_mol": 565, "log10_of_the_prefactor_of_exp(−ΔH/RT)_per_s": 18.5}}}, "species": [{"species": "SiCl(OH)3", "name": "chlorotrihydroxysilane", "formula": "H3ClO3Si", "spin": "singlet", "starts_relaxed": {"by the learned potential": 32, "by DFT, until clearly higher": 5}, "in_PBE0-D3(BJ)": {"bonds_to_the_centre": [{"ligand": "Cl", "count": 1, "distances_Å": {"Si–Cl": 2.059}, "bond_order": 0.84, "relaxed_force_constant_N_per_m": 266, "ligand's_intrinsic_charge_e": -0.37}, {"ligand": "OH", "count": 3, "distances_Å": {"Si–O": 1.62}, "bond_order": 0.8, "relaxed_force_constant_N_per_m": 518, "ligand's_intrinsic_charge_e": -0.44}], "angles_degrees": {"Cl–Si–O": [109], "O–Si–O": [109, 110]}, "centre's_charge_e": {"intrinsic": 1.7, "Bader": 3.21}, "dipole_moment_D": 0.65, "highest_filled_level_eV": -9.19, "orbital_gap_eV": 8.62, "zero_point_energy_kJ_per_mol": 118.4, "entropy_at_298_K_J_per_mol_K": 344, "strongest_harmonic_infrared_bands_[cm⁻¹,km/mol]": [[276, 140], [821, 440], [845, 320], [1010, 291], [3944, 328]], "atoms_Å": "Si 0.000 0.000 0.000; Cl -1.899 0.424 0.675; O 0.940 1.307 0.177; H 0.642 2.134 -0.199; O 0.616 -1.228 0.857; H 0.631 -1.154 1.810; O -0.064 -0.412 -1.565; H -0.664 -1.109 -1.827"}}, {"species": "SiCl(OH)2", "name": "chlorodihydroxosilicon", "formula": "H2ClO2Si", "spin": "doublet", "⟨S²⟩_in_ωB97M-V": 0.751, "starts_relaxed": {"by the learned potential": 32, "by DFT, until clearly higher": 4}, "in_PBE0-D3(BJ)": {"bonds_to_the_centre": [{"ligand": "Cl", "count": 1, "distances_Å": {"Si–Cl": 2.077}, "bond_order": 0.91, "relaxed_force_constant_N_per_m": 238, "ligand's_intrinsic_charge_e": -0.34}, {"ligand": "OH", "count": 2, "distances_Å": {"Si–O": 1.632}, "bond_order": 0.86, "relaxed_force_constant_N_per_m": 480, "ligand's_intrinsic_charge_e": -0.43}], "angles_degrees": {"Cl–Si–O": [111], "O–Si–O": [103]}, "centre's_charge_e": {"intrinsic": 1.2, "Bader": 2.37}, "centre's_intrinsic_spin_population": 0.73, "dipole_moment_D": 1.05, "highest_filled_level_eV": -6.38, "orbital_gap_eV": 3.82, "zero_point_energy_kJ_per_mol": 78.1, "entropy_at_298_K_J_per_mol_K": 326, "strongest_harmonic_infrared_bands_[cm⁻¹,km/mol]": [[294, 167], [510, 127], [777, 224], [871, 220], [3934, 263]], "atoms_Å": "Si 0.000 0.000 0.000; Cl 1.244 1.645 -0.245; O 0.106 -0.599 1.514; H -0.065 0.004 2.238; O 0.487 -1.247 -0.933; H 0.595 -1.079 -1.870"}}, {"species": "OH", "name": "hydroxyl radical", "formula": "HO", "smiles": "[OH]", "spin": "doublet", "⟨S²⟩_in_ωB97M-V": 0.753}], "run_times": ["search over shapes, conformers and spins, with the learned potential OrbMol-v2, 3 runs (2 to 8 atoms): 14 to 28 s each on 4 vCPUs (AMD EPYC, Intel Xeon).", "PBE0-D3(BJ) relaxations and vibrations, in the DFT code, 3 runs (2 to 8 atoms): 5 to 175 s each on 4 vCPUs (AMD EPYC).", "single points in four functionals, with PBE0's charges and bond orders, in the DFT code, 3 runs (2 to 8 atoms): 8 to 61 s each on 4 vCPUs (AMD EPYC).", "CCSD(T) in a triple-zeta basis, and MP2 in a quadruple-zeta one, in the DFT code, 2 runs (6 to 8 atoms): 27 to 41 s each on 8 vCPUs (AMD EPYC).", "CCSD(T) in a triple-zeta basis, and MP2 in a quadruple-zeta one, in the DFT code (2 atoms): 3 s on 4 vCPUs (AMD EPYC).", "PBE0-D3(BJ) single points of the two unrelaxed fragments, in the DFT code (6 atoms): 4 s on 4 vCPUs (AMD EPYC)."]}